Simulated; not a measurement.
{"formula": "Cs3Y2BiTe6", "space_group": "C2/m", "property": "Bader charges", "method": {"name": "r²SCAN+rVV10, with Bader's analysis of the density", "program": "our DFT code", "known_error": "In our tests on over 100 crystals, our DFT code's and VASP's mean charges of an element differed by 0.01 e in the median, and by about 0.3 e at most, in perchlorates, where our DFT code's match a calculation with all the electrons."}, "notes": ["A Bader charge is not an oxidation state: in a salt it's usually smaller, and in an alloy it also counts how the atoms share the space.", "Our own script averages the atoms' charges, and gives any maximum of the density on a bond between two like atoms of a non-metal or metalloid to those atoms.", "The values leave out spin–orbit coupling.", "The remaining notes are on the crystal's structure and ground state.", "Without spin–orbit coupling, the gap in r²SCAN+rVV10 of a compound of Pb, Bi or Po can be far wider than the real one, as it is in PbTe and Bi₂Te₃.", "With spin–orbit coupling a gap in r²SCAN+rVV10 is usually too narrow, so it needn't be nearer the real one than the gap without."], "values": {"mean_charges_e": {"Cs": 0.75, "Y": 1.89, "Bi": 0.92, "Te": -1.16}, "mean_basin_volumes_Å3": {"Cs": 40.1, "Y": 16.8, "Bi": 26.6, "Te": 48.8}}, "structure": {"cell": {"a": 7.867, "b": 13.625, "c": 9.219, "beta": 106.52}, "sites": [["Cs", "2a", 0, 0, 0], ["Cs", "4g", 0, 0.3348, 0], ["Y", "4h", 0, 0.1669, 0.5], ["Bi", "2d", 0, 0.5, 0.5], ["Te", "4i", 0.226, 0, 0.6917], ["Te", "8j", 0.233, 0.3311, 0.6923]], "relaxed_in": "r²SCAN+rVV10", "starting_structure": "a calculated one from the Alexandria database"}, "ground_state": {"method": "r²SCAN+rVV10", "program": "our DFT code", "energy_above_hull_meV_per_atom": 4, "magnetic_order": "none"}, "run_times": {"this_property": ["Our DFT code, r²SCAN+rVV10 single point with Bader charges (12 atoms, 100 k-points): 12 s on 16 vCPUs (AMD EPYC)."]}}